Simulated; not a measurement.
{"formula": "GeSi", "space_group": "F-43m", "property": "shifts of the vibrations at Γ with pressure", "method": {"name": "harmonic modes at Γ, from force constants by perturbation theory in r²SCAN, in cells with 2% less and more volume, with the shape and atoms relaxed", "program": "The DFT code, with our own scripts for the modes and their slopes", "known_error": "In our tests on 14 insulators without moments, half of 62 measured slopes, all under 10 cm⁻¹ per GPa, were met within 0.4, and nine in ten within 1.1."}, "notes": ["A Grüneisen parameter is −d ln ν/d ln V, and a slope is that times the frequency over the bulk modulus, both at zero pressure and 0 K.", "Polar modes are taken at their transverse frequencies.", "In our tests, two codes' Grüneisen parameters differed by up to 0.15 for lines above 170 cm⁻¹, and mostly by up to 0.4 for those from 90 to 150, and none under 90 was compared."], "structure": {"cell": {"a": 5.545}, "sites": [["Ge", "4a", 0, 0, 0], ["Si", "4c", 0.25, 0.25, 0.25]], "relaxed_in": "r²SCAN", "starting_structure": "a calculated one from the Materials Project"}, "values": {"highest_mode_slope_cm-1_per_GPa": 4.8, "highest_mode_gruneisen_parameter": 0.97, "least_gruneisen_parameter_of_modes_from_50_cm-1": 0.97, "modes": [{"frequency_cm-1": 416, "symmetry": "T2", "allowed_in": "Raman and infrared", "gruneisen_parameter": 0.97, "slope_cm-1_per_GPa": 4.8, "kinetic_energy_and_motion": "Si 72%, Ge 28%"}], "bulk_modulus_GPa": 84}, "ground_state": {"method": "r²SCAN", "program": "dft", "energy_above_hull_meV_per_atom": 13, "magnetic_order": "none"}, "notes_on_the_results": {"notes": ["A separate calculation of its harmonic spectrum, by frozen waves, found no imaginary mode at its own wavevectors.", "The remaining notes are on the crystal's structure and ground state.", "At its size, the gap in r²SCAN is typically 20 to 40% too narrow, by our tests, and can be under half the real one."]}, "run_times": {"this_property": ["r²SCAN relaxation in a fixed cell, 3 runs (2 atoms, 1,024 k-points, 1 step): 4 s each on 4 vCPUs (AMD EPYC), summing to 12 s.", "r²SCAN DFPT Γ-point phonons with their ground state, 3 runs (2 atoms, 7×7×7 k-mesh): 5 to 6 s each on 4 vCPUs (AMD EPYC), summing to 16 s.", "Together these used 1.9 vCPU-minutes."]}}